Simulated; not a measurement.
{"property": "hyperfine couplings of a paramagnetic defect, as ESR and ENDOR would see them", "host": "rutile SnO₂", "formula": "SnO2", "defect": "Al on a site of Sn next to Al on a site of Sn", "symbol": "Al_Sn–Al_Sn", "charge": -1, "spin_S": "1/2", "method": "Every coupling is calculated by DFT, and not measured, in the plane-wave PAW program VASP 6.6.1 (a patched build), with the tensors as in Szász, Hornos, Marsman and Gali (Phys. Rev. B 88, 075202). Each is under its method's name: the screened hybrid HSE06; DD-PBE0, an unscreened hybrid with a share of 1/ε∞ = 0.243 of exact exchange (with ε∞ from r²SCAN in our DFT code); the meta-GGA r²SCAN; or the GGA PBEsol. With less exact exchange a trapped carrier tends to spread further. The cell has 120 sites, on r²SCAN's lattice from our DFT code, with the Γ point alone, a cutoff of 400 eV and the PAW files Al_GW, O and Sn_d_GW. The starting structure and the spin came from an earlier search over sites, shapes and spins, in r²SCAN and HSE06 in our DFT code. HSE06 relaxed it at that spin, aiming at forces under 0.05 eV/Å. Each method was then made self-consistent at that one structure and spin, from HSE06's orbitals. The contact term includes VASP's perturbative term for the core's polarisation at O, which VASP finds with a GGA's potential in every method. It leaves out the frozen core's polarisation at Al and Sn. The calculation is scalar-relativistic, with no spin–orbit coupling, and so has no g shift and no orbital term. It has no vibrations either. Nuclear spins, moments and abundances are from EasySpin's table, after Stone (IAEA INDC(NDS)-0658 and 0650).", "lab_check": "For nuclei other than transition-metal guests' own, the method passed its check against 73 measured couplings of 45 centres: HSE06's median error in a coupling's size was 7%, with 65 within 30%. DD-PBE0's was 7%, r²SCAN's 10% and PBEsol's 19%. HSE06's median error in 16 measured quadrupole couplings' sizes was 8%, and 58 of 71 centres had the point group of their source's model. Signs weren't checked, and many of the measured values were read from abstracts or from others' tables. Another 8 measured centres have no finished calculation.", "known_error": "In tests in HSE06 on a few centres, the largest coupling of the atom with the most spin changed by up to 7% in a cell twice as large (5 centres, in SiC, AlN, Si₃N₄ and HfO₂), by up to 3% with a higher cutoff and finer grids (9 centres), and by under 1% when relaxed further (10). In the first two of those tests, weaker couplings changed by up to 11% and 6%. All of those were at the Γ point. For five more centres in smaller cells of InGaZnO₄, In₂O₃ and ZnO, three of them at a mean-value point, the higher cutoff and finer grids changed none by over 4%. In narrower gaps the spin reaches further, and the errors are larger: for Se⁺ in Si, in PBEsol, 512 sites on a mesh changed the nearest Si's coupling by about 20%, and a weaker one by over a factor of two. Each PAW file was tested on a few small radicals or free ions, against all-electron X2C in PySCF in the same functional, with the coupling's operator by our own code. Each isotope below has VASP's error in a for the worst test with s-like spin, and for the worst with pure p or d spin, whose a comes from polarisation alone, where there was such a test. Those errors are percentages of the all-electron HSE06 value, and a positive one lies on the side away from zero. With p or d spin, much of r²SCAN's and PBEsol's difference from HSE06 in a is this error in the core's treatment, so b and the atoms' spins compare the functionals more fairly. The field gradients weren't tested in that way. Quadrupole couplings of B, Zn, Ga, Ge and In may be somewhat off. Searching 61 defects again, with three times the random moves, found a lower state at 7 of their 183 stable charges (4%).", "definitions": "Couplings are for H = S·A·I, with the state's whole spin S, and include the sign of the isotope's magnetic moment. The isotropic part a is the contact term. The axial part b is half of the dipolar principal value of largest size, so an axial tensor has a + 2b along its axis and a − b across it. At g = 2, 28.0 MHz splits a line by 1 mT. Vzz is the electric field gradient's principal value of largest size, and η is |Vxx − Vyy|/|Vzz|. In the methods other than HSE06, b and Vzz are from the principal values whose axes lie nearest to HSE06's. An atom's spin is the net spin, in electrons, of all the space that is nearer to it than to any other atom, so a vacancy's is shared among its neighbours. The parts by angular momentum are those within its PAW sphere, which misses much of a diffuse orbital and can take in some of a neighbour's. Places are in Å from the defect's middle. They and the axes are in the Cartesian frame of the primitive cell below. A small v is a vacancy.", "notes": ["The quadrupole coupling of Al may be somewhat too small, through its PAW file."], "structure_in_HSE06": {"in_words": "One Al lies on a 6-fold site of Sn, with 6 O at 1.89 to 2.11 Å. One Al lies on a 6-fold site of Sn, with 6 O at 1.87 to 2.16 Å. Those two atoms are 3.95 Å apart.", "atoms_as_element_x_y_z_spin": ["Al 1.26 -1.27 -0.83 -0.01", "Al -1.26 1.27 0.83 -0.01", "O -2.59 2.60 0.85 0.00", "O 2.12 -2.13 -2.28 0.00", "O 0.34 -0.35 -2.26 0.00", "O -0.28 2.07 -0.63 0.02", "O -2.06 0.29 -0.63 0.02", "O -2.03 0.27 2.31 0.01", "O -0.25 2.04 2.31 0.01", "O 2.08 -2.10 0.74 0.00", "O -0.19 -2.60 -0.75 0.02", "O 2.60 0.17 -0.74 0.02", "O 0.26 -0.26 0.72 0.91"]}, "spin_on_all_atoms_by_element": {"HSE06": {"Al": -0.01, "O": 1.02, "Sn": -0.01}, "DD-PBE0": {"Al": -0.01, "O": 1.02, "Sn": -0.01}, "r²SCAN": {"Al": -0.01, "O": 1.03, "Sn": -0.01}, "PBEsol": {"Al": -0.01, "O": 1.03, "Sn": -0.02}}, "isotopes": {"²⁷Al": {"I": "5/2", "γ/2π_MHz/T": 11.103, "Q_barn": 0.1466, "natural_abundance_percent": 100.0, "tests_on_radicals": {"with s-like spin": {"all_electron_a_in_HSE06_MHz": 640, "VASP's_error_percent": {"HSE06": -1, "r²SCAN": -5, "PBEsol": 0}}, "with pure p spin": {"all_electron_a_in_HSE06_MHz": -118, "VASP's_error_percent": {"HSE06": 4, "r²SCAN": 11, "PBEsol": -4}}, "VASP's_error_in_b_in_HSE06_percent": 0}}, "¹⁷O": {"I": "5/2", "γ/2π_MHz/T": -5.774, "Q_barn": -0.0256, "natural_abundance_percent": 0.038, "tests_on_radicals": {"with s-like spin": {"all_electron_a_in_HSE06_MHz": -275, "VASP's_error_percent": {"HSE06": 3, "r²SCAN": 15, "PBEsol": 6}}, "with pure p spin": {"all_electron_a_in_HSE06_MHz": -58.8, "VASP's_error_percent": {"HSE06": 5, "r²SCAN": 69, "PBEsol": 19}}, "VASP's_error_in_b_in_HSE06_percent": 2}}, "¹¹⁹Sn": {"I": "1/2", "γ/2π_MHz/T": -15.966, "natural_abundance_percent": 8.59, "tests_on_radicals": {"with s-like spin": {"all_electron_a_in_HSE06_MHz": -4108, "VASP's_error_percent": {"HSE06": -2, "r²SCAN": -3, "PBEsol": 4}}, "with pure p spin": {"all_electron_a_in_HSE06_MHz": -1134, "VASP's_error_percent": {"HSE06": -9, "r²SCAN": -22, "PBEsol": 8}}, "VASP's_error_in_b_in_HSE06_percent": 0}}}, "about_the_shells": "No symmetry was imposed on the runs. The approximate point group has those of the crystal's operations that keep the nearby atoms within 0.07 Å (0.2 Å in a flexible network, if its bonds match), and the main spins and their couplings within 15%, in HSE06 or on a mesh if one was run. Spins and tensors are averaged over it, since the supercell and its k-point often have less symmetry than the defect. Where they split like nuclei by more than that, the group found is too low. A shell is the nuclei of one element that lie about as far from the defect's middle and whose principal values match within about 5% of the largest, by symmetry or by chance. Its values are their mean, and its place, neighbours and axis are those of one of them. Only the defect's own atoms, those with the most spin and the most strongly coupled are given, and none that lies nearly as close to the defect's image in the next cell. The values are for one frozen structure, whose spin can be gathered on fewer atoms than ESR finds. A real centre that hops or tunnels between like distortions shows their average, and one on another of the host's sites may differ.", "approximate_point_group": "Cs", "shells": [{"nucleus": "²⁷Al", "count": 1, "role": "the defect's own", "place_Å": "1.26 -1.27 -0.83", "from_the_nearest_atom_with_the_most_spin_Å": 2.11, "neighbours": "6 O at 1.89 to 2.11 Å", "spin_on_each_atom": {"HSE06": -0.007, "DD-PBE0": -0.007, "r²SCAN": -0.008, "PBEsol": -0.006}, "spin_in_its_sphere_in_HSE06": {"s": -0.002, "p": -0.003, "d": -0.001}, "isotropic_a_MHz": {"HSE06": -13.6, "DD-PBE0": -13.4, "r²SCAN": -13.8, "PBEsol": -14.1}, "axial_b_MHz": {"HSE06": 0.86, "DD-PBE0": 0.86, "r²SCAN": 0.66, "PBEsol": 0.43}, "principal_values_in_HSE06_MHz": [-14.5, -14.4, -11.8], "axis_of_b_in_HSE06": "-0.44 0.44 0.78", "quadrupole_coupling_eQVzz/h_MHz": {"HSE06": -3.49, "DD-PBE0": -3.49, "r²SCAN": -3.24, "PBEsol": -3.29}, "η_in_HSE06": 0.77}, {"nucleus": "²⁷Al", "count": 1, "role": "the defect's own", "place_Å": "-1.26 1.27 0.83", "from_the_nearest_atom_with_the_most_spin_Å": 2.16, "neighbours": "6 O at 1.87 to 2.16 Å", "spin_on_each_atom": {"HSE06": -0.007, "DD-PBE0": -0.007, "r²SCAN": -0.008, "PBEsol": -0.006}, "spin_in_its_sphere_in_HSE06": {"s": -0.001, "p": -0.003, "d": -0.001}, "isotropic_a_MHz": {"HSE06": -10.9, "DD-PBE0": -10.8, "r²SCAN": -11.6, "PBEsol": -12.4}, "axial_b_MHz": {"HSE06": 0.89, "DD-PBE0": 0.89, "r²SCAN": 0.68, "PBEsol": 0.44}, "principal_values_in_HSE06_MHz": [-11.9, -11.7, -9.12], "axis_of_b_in_HSE06": "0.71 -0.71 -0.07", "quadrupole_coupling_eQVzz/h_MHz": {"HSE06": -3.92, "DD-PBE0": -3.91, "r²SCAN": -3.5, "PBEsol": -3.33}, "η_in_HSE06": 0.7}, {"nucleus": "¹⁷O", "count": 1, "role": "the one with the most spin in HSE06", "place_Å": "0.26 -0.26 0.72", "neighbours": "2 Al at 2.11 to 2.16 Å and 1 Sn at 2.21 Å", "spin_on_each_atom": {"HSE06": 0.909, "DD-PBE0": 0.907, "r²SCAN": 0.805, "PBEsol": 0.591}, "spin_in_its_sphere_in_HSE06": {"s": 0.013, "p": 0.72}, "isotropic_a_MHz": {"HSE06": -53.4, "DD-PBE0": -52.9, "r²SCAN": -98.5, "PBEsol": -23.0}, "core's_part_of_a_in_HSE06_MHz": 114, "axial_b_MHz": {"HSE06": -132, "DD-PBE0": -132, "r²SCAN": -119, "PBEsol": -85.0}, "principal_values_in_HSE06_MHz": [-318, 80.7, 77.3], "axis_of_b_in_HSE06": "0.71 0.71 0.00", "quadrupole_coupling_eQVzz/h_MHz": {"HSE06": -13.7, "DD-PBE0": -13.7, "r²SCAN": -11.6, "PBEsol": -6.42}, "η_in_HSE06": 0.12}, {"nucleus": "¹¹⁹Sn", "count": 1, "place_Å": "1.25 -1.27 2.41", "from_the_nearest_atom_with_the_most_spin_Å": 2.21, "neighbours": "6 O at 2.04 to 2.21 Å", "spin_on_each_atom": {"HSE06": -0.007, "DD-PBE0": -0.006, "r²SCAN": -0.007, "PBEsol": -0.006}, "spin_in_its_sphere_in_HSE06": {"s": -0.003, "p": -0.007, "d": -0.002, "f": 0.001}, "isotropic_a_MHz": {"HSE06": 138, "DD-PBE0": 138, "r²SCAN": 151, "PBEsol": 193}, "axial_b_MHz": {"HSE06": 7.8, "DD-PBE0": 7.7, "r²SCAN": 7.51, "PBEsol": 5.96}, "principal_values_in_HSE06_MHz": [153, 132, 128], "axis_of_b_in_HSE06": "0.55 -0.55 0.63"}, {"nucleus": "¹¹⁹Sn", "count": 1, "place_Å": "3.56 -3.56 0.83", "from_the_nearest_atom_with_the_most_spin_Å": 4.67, "neighbours": "6 O at 2.06 to 2.09 Å", "spin_on_each_atom": {"HSE06": -0.001, "DD-PBE0": -0.001, "r²SCAN": -0.001, "PBEsol": -0.001}, "isotropic_a_MHz": {"HSE06": 18.1, "DD-PBE0": 18.3, "r²SCAN": 26.5, "PBEsol": 35.5}, "axial_b_MHz": {"HSE06": 0.5, "DD-PBE0": 0.49, "r²SCAN": 0.57, "PBEsol": 0.56}, "principal_values_in_HSE06_MHz": [19.1, 17.6, 17.6], "axis_of_b_in_HSE06": "-0.70 0.70 -0.09"}, {"nucleus": "¹¹⁹Sn", "count": 2, "place_Å": "3.55 1.10 -2.34", "from_the_nearest_atom_with_the_most_spin_Å": 4.69, "neighbours": "6 O at 2.05 to 2.10 Å", "spin_on_each_atom": {"HSE06": 0.0, "DD-PBE0": 0.0, "r²SCAN": 0.0, "PBEsol": 0.0}, "spin_in_its_sphere_in_HSE06": {"d": 0.001}, "isotropic_a_MHz": {"HSE06": 12.5, "DD-PBE0": 12.2, "r²SCAN": 24.0, "PBEsol": 27.8}, "axial_b_MHz": {"HSE06": -1.18, "DD-PBE0": -1.19, "r²SCAN": -1.02, "PBEsol": -0.53}, "principal_values_in_HSE06_MHz": [13.7, 13.7, 10.2], "axis_of_b_in_HSE06": "-0.48 -0.51 0.71"}, {"nucleus": "¹¹⁹Sn", "count": 1, "place_Å": "-1.10 1.11 -2.27", "from_the_nearest_atom_with_the_most_spin_Å": 3.55, "neighbours": "6 O at 2.05 to 2.11 Å", "spin_on_each_atom": {"HSE06": 0.0, "DD-PBE0": 0.0, "r²SCAN": -0.001, "PBEsol": -0.001}, "isotropic_a_MHz": {"HSE06": 12.8, "DD-PBE0": 12.9, "r²SCAN": 24.0, "PBEsol": 33.4}, "axial_b_MHz": {"HSE06": -0.54, "DD-PBE0": -0.54, "r²SCAN": -0.51, "PBEsol": -0.45}, "principal_values_in_HSE06_MHz": [13.5, 13.2, 11.7], "axis_of_b_in_HSE06": "0.44 -0.44 0.78"}, {"nucleus": "¹⁷O", "count": 2, "place_Å": "2.60 0.17 -0.74", "from_the_nearest_atom_with_the_most_spin_Å": 2.79, "neighbours": "1 Al at 1.97 Å and 2 Sn at 2.07 to 2.08 Å", "spin_on_each_atom": {"HSE06": 0.021, "DD-PBE0": 0.022, "r²SCAN": 0.035, "PBEsol": 0.052}, "spin_in_its_sphere_in_HSE06": {"s": 0.001, "p": 0.019}, "isotropic_a_MHz": {"HSE06": -4.2, "DD-PBE0": -4.11, "r²SCAN": -5.84, "PBEsol": -2.81}, "core's_part_of_a_in_HSE06_MHz": 3.23, "axial_b_MHz": {"HSE06": -4.13, "DD-PBE0": -4.16, "r²SCAN": -6.17, "PBEsol": -8.1}, "principal_values_in_HSE06_MHz": [-12.4, -0.11, -0.03], "axis_of_b_in_HSE06": "0.87 -0.17 -0.46", "quadrupole_coupling_eQVzz/h_MHz": {"HSE06": 6.25, "DD-PBE0": 6.23, "r²SCAN": 5.74, "PBEsol": 5.42}, "η_in_HSE06": 0.17}], "agreement_between_methods": {"about": "Each is against HSE06. The overlap is 1 − Σ|s − s′|/Σ(|s| + |s′|) over all atoms, and is 1 where their spins are the same. The counts and the mean are over the shells above that have a principal value of 5 MHz or more in HSE06, and the mean is of the changes' sizes, in the principal value whose axis lies nearest to that of HSE06's largest. DD-PBE0 has nearly HSE06's share of exact exchange in this host, so their agreement is little test.", "DD-PBE0": {"overlap_of_the_atoms'_spins": 1.0, "shells_with_the_same_sign_of_a": "8 of 8", "same_strongest_shell": true, "mean_change_in_the_largest_principal_value_percent": 1}, "r²SCAN": {"overlap_of_the_atoms'_spins": 0.9, "shells_with_the_same_sign_of_a": "8 of 8", "same_strongest_shell": true, "mean_change_in_the_largest_principal_value_percent": 34}, "PBEsol": {"overlap_of_the_atoms'_spins": 0.69, "shells_with_the_same_sign_of_a": "8 of 8", "same_strongest_shell": false, "mean_change_in_the_largest_principal_value_percent": 61}}, "host_crystal": {"space_group": "P4_2/mnm", "primitive_cell_Å": ["0.0000 0.0000 3.2007", "4.7596 0.0000 0.0000", "0.0000 4.7596 0.0000"], "supercell_matrix": [[-2, 2, -1], [2, -1, -2], [-2, -2, 1]], "nearest_image_Å": 12.4}, "run_times": ["a rough start in PBEsol or PBEsol+U, an HSE06 relaxation, and the couplings in HSE06 and then in the three other methods, in VASP (120 atoms): 4,359 s on 16 vCPUs (AMD EPYC)."]}